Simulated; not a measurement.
{"film": "amorphous InGaZnO₄ of low density (5.53 g/cm³)", "defect": "one H in an oxygen vacancy", "method": "Plane-wave PAW DFT in VASP 6.6.1, with the potentials In_d, Ga_d_GW, Zn, O and H, at 450 eV, in a periodic amorphous cell of about 72 metal atoms, made self-consistent at the one k-point (¼, ¼, ¼). Each run begins with a rough one in PBEsol, which in a charged cell gives a BRMIX warning, as it starts from neutral atoms. Every run is a single point at a structure that r²SCAN relaxed in our DFT code, in a cell that a learned potential had quenched. A defect's structure is a minimum from a search about one site. It needn't be the lowest there, nor its charge the stable one. The cell has one defect for about 100 O, and a uniform background cancels any charge. Its O are matched to the perfect film's by the least movement, which also names any vacant site, and a distance from the defect is from the nearest of that site and its H. r²SCAN and LAK are meta-GGAs, and HSE06 is a screened hybrid. A shift is a core electron's binding energy, as XPS sees it, less its element's mean in the perfect cell. An initial-state shift has no hole, and is that of the depth of r²SCAN's 1s level, for the metals too. A shift with the hole comes from the cost in total energy of taking an electron from one atom's O 1s, In 3d, Ga 2p or Zn 2p shell and out of the cell, while the valence electrons relax, without spin, and the atoms and the other core electrons are held. That cost less the 1s level's depth is set against its mean over eight O, or two atoms of that metal, drawn at random from the perfect cell, and the difference is added to the initial-state shift. A defect's cell is aligned with the perfect one on the levels of the half of the atoms that lie furthest from the defect. The atoms described are any hydroxyl's O, the nearest metal to any H on metal and, where electrons are trapped, the nearby metal or pair of metals whose spheres gain most s electrons in r²SCAN. Beside an H, those must also match the metals that hold the electrons in our DFT code. If that leaves no O or no metal, the most changed one is added, which is that within 4 Å whose 1s level the defect moves most, up or down. In, Ga and Zn count as bonded to O within 2.65, 2.35 and 2.5 Å, and to H within 2.45, 2.2 and 2.25, and H to O within 1.3.", "film's_making": "The film is modelled by 8 cubic, periodic and stoichiometric cells of 168 atoms, with no surface and no hydrogen of their own. A learned potential cooled each from a melt, at 10 K/ps from 1,900 to 700 K, in a swollen box that it then released, which left it less dense, with wider voids. r²SCAN relaxed the cells to zero pressure, though a cube keeps a shear stress of about 1 GPa, and aged them: it put a vacancy (neutral, and +2) or a proton at each O, or a hydride beside each metal atom, relaxed, undid that and relaxed again, and kept any form that was over 0.04 eV lower with no O–O or metal–metal bond. A wider search can still find lower ones. A sputtered or ALD film isn't made so, and its structure may differ.", "known_errors": "An initial-state shift can have the wrong sign beside a defect: in our first 450 or so defects, r²SCAN's hole added 0.4 to 1.0 eV at a hydroxyl, and took 0.3 to 1.0 eV from a metal with trapped electrons, 0.2 ± 0.1 from a hydride's metal and 0.1 ± 0.2 from an O beside a vacancy. Beside a charged defect that was alone, with no free carriers, the shifts would be roughly 0.2 eV higher for each positive charge and lower for each negative one, which can be 100% of them, and that isn't added. The few drawn atoms leave the zero of the shifts with a hole unsure by about 0.04 eV, or 8% of a shift of 0.5 eV. In five defects' cells, a cutoff of 600 eV or four k-points moved r²SCAN's shifts by at most 0.01 eV, or 2% of their mean size. Between gases, such shifts were within about 5% of those of PySCF with all electrons, though each metal had only two or three gases. No larger cell was tried, and no second code has repeated a film.", "lab_check": "Against hydroxyls' measured O 1s shifts in eight crystalline hydroxides and oxyhydroxides, r²SCAN's were 14% (0.16 eV) off on average, mostly too small, which passes our bar of 25%. LAK's and HSE06's were 12% off. In amorphous InGaZnO₄, ZnGa₂O₄ and ZnAl₂O₄, seven separations of O 1s from a metal's line, less the same in that metal's own oxide, were 92% (0.23 eV) off in r²SCAN, which misses that bar, though the sources themselves scatter by 0.1 to 0.3 eV. The shifts of metal–metal bonds in GaSe and InSe had the right sign and were 33% too small, but are too few for a test. No shift at a vacancy or a hydride was checked.", "series": "XPS shifts: single H atoms in oxygen vacancies in amorphous InGaZnO₄ of low density (5.53 g/cm³)", "cell": {"name": "cell 2, site 81", "atoms_with_no_defect": "In24 Ga24 Zn24 O96", "side_Å": 12.94, "film's_density_g/cm³": 5.53}, "charge": "+1", "hydrogen_is": "H on metal", "metals_about_the_vacant_site_in_the_perfect_film": "In2Ga", "atoms_within_4_Å_of_the_defect_or_described_below,_by_their_numbers_in_this_cell,_xyz_in_Å": "the vacant site: 0.19 0.21 0.19; H 167: 0.00 0.00 0.00; In 6: -0.10 1.08 -1.54; In 15: -1.41 -1.26 0.32; O 129: 1.83 0.16 2.13; O 93: -0.66 -2.27 -1.39; O 91: 1.91 -2.08 -0.34; O 136: -1.34 2.47 -0.61; O 123: -2.38 0.07 1.59; Ga 35: 1.37 1.96 2.16; Ga 39: 1.05 -1.89 -1.96; O 151: -2.02 0.45 -2.31; O 122: 0.93 -0.35 -2.94; O 86: 1.58 2.25 -1.79; O 77: -0.44 2.18 2.64; Zn 62: -1.29 0.37 3.05; In 3: 3.15 -0.98 0.93; O 94: -0.81 -2.92 1.53; O 163: 1.67 3.22 0.87; Zn 67: 0.91 -3.48 0.49; O 109: -3.25 -2.06 -0.34; In 14: -1.66 3.43 1.24; Ga 41: -3.03 2.06 -1.25", "atoms": [{"line": "O 1s of atom 109", "is": "the most changed O within 4 Å", "neighbours_(and_how_many_O_each_metal_has)": "Ga at 1.85 Å (4 O), In at 2.11 Å (4 O), In at 2.12 Å (5 O)", "from_the_defect_Å": 3.86, "in_the_perfect_film": "Ga at 1.89 Å (4 O), Zn at 2.13 Å (4 O), In at 2.17 Å (5 O), In at 2.23 Å (5 O)", "moved_from_there_Å": 0.07, "initial-state_shift_in_r²SCAN_eV": 0.12, "of_which_the_change_from_the_perfect_film_eV": -0.5, "shift_with_the_hole_eV": {"r²SCAN": 0.1, "LAK": 0.11, "HSE06": 0.11}}, {"line": "In 3d of atom 6", "is": "the nearest metal to an H on metal", "neighbours": "O at 2.06, 2.08, 2.17 and 2.25 Å; H at 1.88 Å; nearest metal In at 3.09 Å", "from_the_defect_Å": 1.88, "in_the_perfect_film": "O at 2.06, 2.11, 2.11, 2.17, 2.26 and 2.60 Å; nearest metal Ga at 3.02 Å", "moved_from_there_Å": 0.17, "initial-state_shift_in_r²SCAN_eV": 0.29, "of_which_the_change_from_the_perfect_film_eV": 0.47, "shift_with_the_hole_eV": {"r²SCAN": 0.15, "LAK": 0.12, "HSE06": 0.16}}], "other_atoms_within_4_Å": {"columns": "the atom (and its neighbours), its distance from the defect in Å, its initial-state shift in r²SCAN, and the change in that from the perfect film, in eV", "rows": ["In 15 (4 O and 1 H, was 5 O) 1.92 0.44 0.16", "O 129 (InGaZn, was InGaZn2) 2.54 0.15 -0.04", "O 93 (InGaZn, was InGaZn2) 2.74 -0.20 -0.14", "O 91 (InGaZn, was InGaZn2) 2.84 0.09 -0.06", "O 136 (In2Ga) 2.85 -0.32 0.13", "O 123 (In2Zn) 2.87 0.10 0.09", "Ga 35 (4 O) 2.89 0.05 0.08", "Ga 39 (4 O) 2.92 -0.11 -0.06", "O 151 (In2Ga2) 3.10 0.09 -0.04", "O 122 (In2GaZn, was InGaZn) 3.11 0.14 0.06", "O 86 (In2Ga) 3.16 -0.18 0.20", "O 77 (InGaZn2) 3.21 0.53 0.04", "Zn 62 (3 O, was 4 O) 3.23 0.73 0.19", "In 3 (5 O) 3.26 0.02 -0.02", "O 94 (In2GaZn) 3.39 0.53 0.02", "O 163 (Ga2Zn) 3.43 -0.27 0.22", "Zn 67 (4 O, was 5 O) 3.63 0.21 0.27", "In 14 (5 O) 3.87 0.08 0.09", "Ga 41 (5 O) 3.87 -0.23 -0.02"]}, "initial-state_shifts_in_r²SCAN_of_the_cell's_95_O": {"mean_change_from_the_perfect_film_of_the_12_within_4_Å_eV": 0.0, "greatest_eV": {"here": 0.66, "at_the_same_sites_in_the_perfect_film": 0.8}, "number_over_+0.8_eV": {"here": 0, "at_the_same_sites_in_the_perfect_film": 1}}, "rough_addition_to_the_shifts_beside_the_defect_if_it_were_alone,_with_no_background_or_free_carriers,_as_a_point_charge_in_the_film's_calculated_static_permittivity_eV": 0.23, "mean_seconds_for_one_hole_on_16_vCPUs,_with_the_last_two_starting_from_r²SCAN's_orbitals": {"the start in PBEsol": 296, "r²SCAN": 613, "LAK": 632, "HSE06": 3114}, "run_times": ["r²SCAN ground state, with core levels and field gradients, in VASP, 2 runs (168 atoms): 546 to 1,280 s each on 16 vCPUs (Intel Xeon).", "single points with a core hole in r²SCAN, then LAK, then HSE06, in VASP, 2 runs (168 atoms): 3,828 to 5,486 s each on 16 vCPUs (AMD EPYC).", "LAK ground state, with core levels and field gradients, in VASP (168 atoms): 724 s on 16 vCPUs (Intel Xeon).", "HSE06 ground state, with core levels and field gradients, in VASP (168 atoms): 4,023 s on 16 vCPUs (AMD EPYC)."]}